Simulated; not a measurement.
{"material": "amorphous Ta₀.₇La₀.₃O₂.₂ on 4H-SiC", "family": "amorphous insulators on GaN and silicon carbide", "design": {"channel": "4H-SiC", "host": "Ta", "guest": "La", "share": 0.3, "nitrogen": 0}, "what": "one periodic stack of amorphous Ta₀.₇La₀.₃O₂.₂ and 4H-SiC(0001), with two interfaces", "formula": "La9Ta21C120H24O78Si120", "method": "Quenched from the melt with the learned potential PET-MAD, and partly relaxed in r²SCAN with the channel's inner planes held. The barriers use this stack's line-up, HSE06 edges for the channel, and dielectric-dependent PBE0 edges for the vibrating glass. The channel is two mirrored halves, whose backs are capped with hydrogen and face each other across a gap.", "check_against_measurements": {"summary": "Barriers for holes were compared with 18 photoemission values from three groups, mostly of simple oxides on GaN. A change of insulator within one group's values was 0.63 eV off, against 1.03 eV for predicting no change, but among the metal oxides alone it was hardly better than predicting no change. Barriers for electrons failed the same check (1.6 eV off, no better than no change), and oxynitrides, the interface's own dipole and the other properties are unchecked.", "properties": {"barrier for holes": {"bar": "missed, with an error in a change of 0.63 eV, where 0.5 was allowed and predicting no change gives 1.03", "least_change_taken_as_resolved": "0.65 eV"}}, "failed": {"barrier for electrons": "an error in a change of 1.63 eV, against a bar of 0.50 and 1.60 for predicting no change"}}, "caveats": ["The hybrid's gaps of these glasses can miss those of real films by about 2 eV either way. Silica's is 9.9 eV against a measured 8.9 (Afanas'ev and Stesmans, 2000), and MgO's barriers on GaN are 2.3 eV for holes and 0.1 for electrons, against a measured 1.2 and 2.8 (Supardan and colleagues, 2019)."], "caution": "Some of these results are doubtful; see the notes after them.", "quench_ps": 13.8, "barriers_ev": {"electrons": 0.141, "holes": 2.446}, "r2scan_gap_at_one_k_point_ev": 2.329, "largest_force_left_ev_angstrom": 0.305, "structure_from_learned_potential": {"lattice_angstrom": [[9.228, 5.328, 0.0], [-9.228, 5.328, 0.0], [0.0, 0.0, 45.235]], "sites_fractional": [["Si", 0.9945, 0.5008, 0.6062], ["Si", 0.1645, 0.832, 0.6062], ["Si", 0.9935, 0.0002, 0.6065], ["Si", 0.1645, 0.3318, 0.606], ["Si", 0.3269, 0.6637, 0.6055], ["Si", 0.3297, 0.1653, 0.6063], ["Si", 0.4926, 0.4993, 0.6063], ["Si", 0.6645, 0.8352, 0.6057], ["Si", 0.4971, 0.0014, 0.6053], ["Si", 0.6628, 0.3327, 0.6054], ["Si", 0.8273, 0.6632, 0.6055], ["Si", 0.8276, 0.165, 0.6059], ["C", 0.162, 0.6653, 0.5917], ["C", 0.3298, 0.9988, 0.5919], ["C", 0.1623, 0.1646, 0.5923], ["C", 0.3284, 0.499, 0.5913], ["C", 0.4954, 0.8323, 0.5927], ["C", 0.4967, 0.3336, 0.5925], ["C", 0.6619, 0.666, 0.5925], ["C", 0.8303, 0.0009, 0.5913], ["C", 0.6636, 0.1672, 0.5915], ["C", 0.8289, 0.4982, 0.5914], ["C", 0.9964, 0.8331, 0.5933], ["C", 0.9967, 0.3332, 0.5933], ["Si", 0.1658, 0.6663, 0.5502], ["Si", 0.3326, 0.9997, 0.5503], ["Si", 0.1657, 0.1662, 0.5505], ["Si", 0.3325, 0.4998, 0.5501], ["Si", 0.4991, 0.8331, 0.5505], ["Si", 0.4995, 0.3335, 0.5505], ["Si", 0.6657, 0.6664, 0.5505], ["Si", 0.8332, 0.0004, 0.5501], ["Si", 0.6663, 0.1669, 0.55], ["Si", 0.8325, 0.4995, 0.55], ["Si", 0.9995, 0.8335, 0.5507], ["Si", 0.9995, 0.3334, 0.5508], ["C", 0.1667, 0.5, 0.5364], ["C", 0.3333, 0.8333, 0.5364], ["C", 0.1667, 1.0, 0.5364], ["C", 0.3333, 0.3333, 0.5364], ["C", 0.5, 0.6667, 0.5364], ["C", 0.5, 0.1667, 0.5364], ["C", 0.6667, 0.5, 0.5364], ["C", 0.8333, 0.8333, 0.5364], ["C", 0.6667, 1.0, 0.5364], ["C", 0.8333, 0.3333, 0.5364], ["C", 0.0, 0.6667, 0.5364], ["C", 0.0, 0.1667, 0.5364], ["Si", 0.1667, 0.5, 0.4945], ["Si", 0.3333, 0.8333, 0.4945], ["Si", 0.1667, 1.0, 0.4945], ["Si", 0.3333, 0.3333, 0.4945], ["Si", 0.5, 0.6667, 0.4945], ["Si", 0.5, 0.1667, 0.4945], ["Si", 0.6667, 0.5, 0.4945], ["Si", 0.8333, 0.8333, 0.4945], ["Si", 0.6667, 1.0, 0.4945], ["Si", 0.8333, 0.3333, 0.4945], ["Si", 0.0, 0.6667, 0.4945], ["Si", 0.0, 0.1667, 0.4945], ["C", 0.1667, 0.6667, 0.4806], ["C", 0.3333, 0.0, 0.4806], ["C", 0.1667, 0.1667, 0.4806], ["C", 0.3333, 0.5, 0.4806], ["C", 0.5, 0.8333, 0.4806], ["C", 0.5, 0.3333, 0.4806], ["C", 0.6667, 0.6667, 0.4806], ["C", 0.8333, 0.0, 0.4806], ["C", 0.6667, 0.1667, 0.4806], ["C", 0.8333, 0.5, 0.4806], ["C", 0.0, 0.8333, 0.4806], ["C", 0.0, 0.3333, 0.4806], ["Si", 0.1667, 0.6667, 0.4388], ["Si", 0.3333, 0.0, 0.4388], ["Si", 0.1667, 0.1667, 0.4388], ["Si", 0.3333, 0.5, 0.4388], ["Si", 0.5, 0.8333, 0.4388], ["Si", 0.5, 0.3333, 0.4388], ["Si", 0.6667, 0.6667, 0.4388], ["Si", 0.8333, 0.0, 0.4388], ["Si", 0.6667, 0.1667, 0.4388], ["Si", 0.8333, 0.5, 0.4388], ["Si", 0.0, 0.8333, 0.4388], ["Si", 0.0, 0.3333, 0.4388], ["C", 1.0, 0.5, 0.425], ["C", 0.1667, 0.8333, 0.425], ["C", 0.0, 0.0, 0.425], ["C", 0.1667, 0.3333, 0.425], ["C", 0.3333, 0.6667, 0.425], ["C", 0.3333, 0.1667, 0.425], ["C", 0.5, 0.5, 0.425], ["C", 0.6667, 0.8333, 0.425], ["C", 0.5, 1.0, 0.425], ["C", 0.6667, 0.3333, 0.425], ["C", 0.8333, 0.6667, 0.425], ["C", 0.8333, 0.1667, 0.425], ["Si", 1.0, 0.5, 0.3832], ["Si", 0.1667, 0.8333, 0.3832], ["Si", 0.0, 0.0, 0.3832], ["Si", 0.1667, 0.3333, 0.3832], ["Si", 0.3333, 0.6667, 0.3832], ["Si", 0.3333, 0.1667, 0.3832], ["Si", 0.5, 0.5, 0.3832], ["Si", 0.6667, 0.8333, 0.3832], ["Si", 0.5, 1.0, 0.3832], ["Si", 0.6667, 0.3333, 0.3832], ["Si", 0.8333, 0.6667, 0.3832], ["Si", 0.8333, 0.1667, 0.3832], ["C", 0.1667, 0.6667, 0.3692], ["C", 0.3333, 0.0, 0.3692], ["C", 0.1667, 0.1667, 0.3692], ["C", 0.3333, 0.5, 0.3692], ["C", 0.5, 0.8333, 0.3692], ["C", 0.5, 0.3333, 0.3692], ["C", 0.6667, 0.6667, 0.3692], ["C", 0.8333, 0.0, 0.3692], ["C", 0.6667, 0.1667, 0.3692], ["C", 0.8333, 0.5, 0.3692], ["C", 0.0, 0.8333, 0.3692], ["C", 0.0, 0.3333, 0.3692], ["H", 0.1667, 0.6667, 0.3456], ["H", 0.3333, 0.0, 0.3456], ["H", 0.1667, 0.1667, 0.3456], ["H", 0.3333, 0.5, 0.3456], ["H", 0.5, 0.8333, 0.3456], ["H", 0.5, 0.3333, 0.3456], ["H", 0.6667, 0.6667, 0.3456], ["H", 0.8333, 0.0, 0.3456], ["H", 0.6667, 0.1667, 0.3456], ["H", 0.8333, 0.5, 0.3456], ["H", 0.0, 0.8333, 0.3456], ["H", 0.0, 0.3333, 0.3456], ["Si", 0.0061, 0.5017, 0.999], ["Si", 0.1672, 0.8354, 0.0004], ["Si", 0.0031, 0.006, 0.9999], ["Si", 0.1709, 0.3354, 0.0002], ["Si", 0.3388, 0.6748, 0.9997], ["Si", 0.3317, 0.1674, 0.9996], ["Si", 0.5025, 0.5053, 0.9988], ["Si", 0.6691, 0.8345, 0.0006], ["Si", 0.5012, 0.003, 0.0003], ["Si", 0.6737, 0.3405, 0.9993], ["Si", 0.834, 0.6694, 0.0001], ["Si", 0.8355, 0.1694, 0.9995], ["C", 0.1699, 0.6701, 0.0137], ["C", 0.3336, 0.0021, 0.0139], ["C", 0.169, 0.1693, 0.0147], ["C", 0.3364, 0.5055, 0.0131], ["C", 0.5038, 0.838, 0.0141], ["C", 0.5012, 0.3361, 0.0123], ["C", 0.668, 0.6674, 0.0144], ["C", 0.8351, 0.0028, 0.0135], ["C", 0.6688, 0.1702, 0.0132], ["C", 0.8397, 0.5054, 0.0136], ["C", 0.0011, 0.8365, 0.0131], ["C", 0.0026, 0.3345, 0.0135], ["Si", 0.1671, 0.6671, 0.0555], ["Si", 0.3332, 0.0004, 0.0557], ["Si", 0.1671, 0.1671, 0.0559], ["Si", 0.3341, 0.5012, 0.0553], ["Si", 0.5005, 0.834, 0.0557], ["Si", 0.5001, 0.334, 0.0549], ["Si", 0.6666, 0.6662, 0.0558], ["Si", 0.8337, 0.0007, 0.0555], ["Si", 0.6671, 0.1673, 0.0553], ["Si", 0.8345, 0.501, 0.0554], ["Si", 0.0001, 0.8337, 0.0555], ["Si", 0.0002, 0.3334, 0.0554], ["C", 0.1667, 0.5, 0.0695], ["C", 0.3333, 0.8333, 0.0695], ["C", 0.1667, 1.0, 0.0695], ["C", 0.3333, 0.3333, 0.0695], ["C", 0.5, 0.6667, 0.0695], ["C", 0.5, 0.1667, 0.0695], ["C", 0.6667, 0.5, 0.0695], ["C", 0.8333, 0.8333, 0.0695], ["C", 0.6667, 1.0, 0.0695], ["C", 0.8333, 0.3333, 0.0695], ["C", 0.0, 0.6667, 0.0695], ["C", 0.0, 0.1667, 0.0695], ["Si", 0.1667, 0.5, 0.1113], ["Si", 0.3333, 0.8333, 0.1113], ["Si", 0.1667, 1.0, 0.1113], ["Si", 0.3333, 0.3333, 0.1113], ["Si", 0.5, 0.6667, 0.1113], ["Si", 0.5, 0.1667, 0.1113], ["Si", 0.6667, 0.5, 0.1113], ["Si", 0.8333, 0.8333, 0.1113], ["Si", 0.6667, 1.0, 0.1113], ["Si", 0.8333, 0.3333, 0.1113], ["Si", 0.0, 0.6667, 0.1113], ["Si", 0.0, 0.1667, 0.1113], ["C", 0.1667, 0.6667, 0.1253], ["C", 0.3333, 0.0, 0.1253], ["C", 0.1667, 0.1667, 0.1253], ["C", 0.3333, 0.5, 0.1253], ["C", 0.5, 0.8333, 0.1253], ["C", 0.5, 0.3333, 0.1253], ["C", 0.6667, 0.6667, 0.1253], ["C", 0.8333, 0.0, 0.1253], ["C", 0.6667, 0.1667, 0.1253], ["C", 0.8333, 0.5, 0.1253], ["C", 0.0, 0.8333, 0.1253], ["C", 0.0, 0.3333, 0.1253], ["Si", 0.1667, 0.6667, 0.167], ["Si", 0.3333, 0.0, 0.167], ["Si", 0.1667, 0.1667, 0.167], ["Si", 0.3333, 0.5, 0.167], ["Si", 0.5, 0.8333, 0.167], ["Si", 0.5, 0.3333, 0.167], ["Si", 0.6667, 0.6667, 0.167], ["Si", 0.8333, 0.0, 0.167], ["Si", 0.6667, 0.1667, 0.167], ["Si", 0.8333, 0.5, 0.167], ["Si", 0.0, 0.8333, 0.167], ["Si", 0.0, 0.3333, 0.167], ["C", 1.0, 0.5, 0.1808], ["C", 0.1667, 0.8333, 0.1808], ["C", 0.0, 0.0, 0.1808], ["C", 0.1667, 0.3333, 0.1808], ["C", 0.3333, 0.6667, 0.1808], ["C", 0.3333, 0.1667, 0.1808], ["C", 0.5, 0.5, 0.1808], ["C", 0.6667, 0.8333, 0.1808], ["C", 0.5, 1.0, 0.1808], ["C", 0.6667, 0.3333, 0.1808], ["C", 0.8333, 0.6667, 0.1808], ["C", 0.8333, 0.1667, 0.1808], ["Si", 1.0, 0.5, 0.2226], ["Si", 0.1667, 0.8333, 0.2226], ["Si", 0.0, 0.0, 0.2226], ["Si", 0.1667, 0.3333, 0.2226], ["Si", 0.3333, 0.6667, 0.2226], ["Si", 0.3333, 0.1667, 0.2226], ["Si", 0.5, 0.5, 0.2226], ["Si", 0.6667, 0.8333, 0.2226], ["Si", 0.5, 1.0, 0.2226], ["Si", 0.6667, 0.3333, 0.2226], ["Si", 0.8333, 0.6667, 0.2226], ["Si", 0.8333, 0.1667, 0.2226], ["C", 0.1667, 0.6667, 0.2366], ["C", 0.3333, 0.0, 0.2366], ["C", 0.1667, 0.1667, 0.2366], ["C", 0.3333, 0.5, 0.2366], ["C", 0.5, 0.8333, 0.2366], ["C", 0.5, 0.3333, 0.2366], ["C", 0.6667, 0.6667, 0.2366], ["C", 0.8333, 0.0, 0.2366], ["C", 0.6667, 0.1667, 0.2366], ["C", 0.8333, 0.5, 0.2366], ["C", 0.0, 0.8333, 0.2366], ["C", 0.0, 0.3333, 0.2366], ["H", 0.1667, 0.6667, 0.2602], ["H", 0.3333, 0.0, 0.2602], ["H", 0.1667, 0.1667, 0.2602], ["H", 0.3333, 0.5, 0.2602], ["H", 0.5, 0.8333, 0.2602], ["H", 0.5, 0.3333, 0.2602], ["H", 0.6667, 0.6667, 0.2602], ["H", 0.8333, 0.0, 0.2602], ["H", 0.6667, 0.1667, 0.2602], ["H", 0.8333, 0.5, 0.2602], ["H", 0.0, 0.8333, 0.2602], ["H", 0.0, 0.3333, 0.2602], ["O", 0.0389, 0.2298, 0.9174], ["O", 0.8004, 0.8451, 0.9126], ["O", 0.503, 0.8576, 0.866], ["La", 0.774, 0.5454, 0.7741], ["Ta", 0.6075, 0.1574, 0.6721], ["Ta", 0.8167, 0.0009, 0.6693], ["O", 0.8628, 0.022, 0.7549], ["O", 0.7789, 0.3325, 0.6908], ["La", 0.2763, 0.5028, 0.9259], ["La", 0.5753, 0.4662, 0.8573], ["Ta", 0.3, 0.3615, 0.7477], ["O", 0.5105, 0.4995, 0.7424], ["O", 0.1295, 0.0194, 0.9063], ["O", 0.304, 0.2897, 0.8445], ["O", 0.8232, 0.7486, 0.7423], ["O", 0.7306, 0.8134, 0.8552], ["O", 0.8249, 0.673, 0.9632], ["O", 0.3094, 0.6501, 0.642], ["O", 0.8219, 0.0995, 0.8751], ["Ta", 0.9917, 0.9377, 0.7504], ["Ta", 0.3918, 0.7485, 0.8335], ["O", 0.645, 0.3069, 0.7581], ["O", 0.3089, 0.8224, 0.6967], ["La", 0.1849, 0.1002, 0.6808], ["La", 0.2847, 0.0698, 0.8667], ["Ta", 0.8265, 0.5156, 0.6709], ["O", 0.8132, 0.1534, 0.6421], ["O", 0.3467, 0.6943, 0.9632], ["O", 0.9599, 0.5759, 0.8723], ["O", 0.6903, 0.3558, 0.964], ["O", 0.5275, 0.6918, 0.9095], ["O", 0.5167, 0.2561, 0.875], ["Ta", 0.8681, 0.8534, 0.8257], ["Ta", 0.6744, 0.6793, 0.9371], ["Ta", 0.8414, 0.1771, 0.9214], ["O", 0.1777, 0.3358, 0.6423], ["O", 0.1215, 0.9263, 0.7241], ["O", 0.698, 0.5448, 0.6956], ["Ta", 0.6339, 0.6635, 0.7142], ["La", 0.934, 0.5774, 0.9263], ["O", 0.4817, 0.9942, 0.9642], ["O", 0.6704, 0.8184, 0.965], ["O", 0.1692, 0.8336, 0.963], ["O", 0.1753, 0.5174, 0.6874], ["O", 0.6167, 0.3714, 0.8125], ["O", 0.6833, 0.5368, 0.9115], ["O", 0.0117, 0.885, 0.7877], ["O", 0.171, 0.8218, 0.6423], ["O", 0.1709, 0.4327, 0.747], ["Ta", 0.0216, 0.6846, 0.84], ["O", 0.0203, 0.5024, 0.9633], ["O", 0.9326, 0.0568, 0.8245], ["O", 0.3235, 0.3846, 0.7891], ["O", 0.7682, 0.8419, 0.6947], ["O", 0.8131, 0.3254, 0.9117], ["O", 0.3707, 0.9942, 0.9103], ["Ta", 0.6648, 0.8776, 0.8902], ["O", 0.2373, 0.7868, 0.8407], ["O", 0.6793, 0.8553, 0.6412], ["O", 0.4614, 0.1317, 0.6967], ["O", 0.7494, 0.202, 0.82], ["O", 0.0833, 0.3578, 0.8574], ["O", 0.5118, 0.5232, 0.962], ["O", 0.5668, 0.7849, 0.7412], ["Ta", 0.9116, 0.2105, 0.8383], ["O", 0.407, 0.0697, 0.7911], ["O", 0.974, 0.1293, 0.6947], ["O", 0.3266, 0.1603, 0.6417], ["Ta", 0.3216, 0.8514, 0.9384], ["O", 0.0463, 0.3225, 0.8037], ["O", 0.6539, 0.0041, 0.9183], ["O", 0.1852, 0.3324, 0.9645], ["O", 0.9796, 0.0052, 0.6432], ["O", 0.9989, 0.574, 0.8052], ["Ta", 0.5986, 0.2053, 0.7931], ["O", 0.2123, 0.7262, 0.759], ["O", 0.9344, 0.4615, 0.753], ["O", 0.2578, 0.588, 0.8061], ["O", 0.3171, 0.1585, 0.963], ["O", 0.8358, 0.1706, 0.9631], ["O", 0.0176, 0.023, 0.9641], ["O", 0.6864, 0.0544, 0.6928], ["Ta", 0.3177, 0.4802, 0.67], ["O", 0.8184, 0.6412, 0.6413], ["O", 0.9968, 0.6413, 0.6911], ["O", 0.4805, 0.6354, 0.6909], ["La", 0.3582, 0.9582, 0.7396], ["O", 0.8239, 0.6484, 0.8273], ["O", 0.5151, 0.8548, 0.803], ["Ta", 0.1128, 0.5454, 0.7734], ["La", 0.8756, 0.241, 0.7284], ["O", 0.9859, 0.514, 0.6424], ["O", 0.4682, 0.4974, 0.6419], ["Ta", 0.2359, 0.4007, 0.8261], ["O", 0.0416, 0.8754, 0.8469], ["O", 0.3952, 0.5754, 0.8474], ["O", 0.6698, 0.3322, 0.6426], ["O", 0.2992, 0.3463, 0.7005], ["O", 0.3272, 0.3083, 0.9148], ["O", 0.1721, 0.1612, 0.7481], ["O", 0.5076, 0.0218, 0.6413], ["La", 0.5296, 0.2554, 0.927], ["Ta", 0.6637, 0.904, 0.7711], ["O", 0.2132, 0.6883, 0.9141], ["Ta", 0.179, 0.6888, 0.672], ["Ta", 0.1601, 0.1524, 0.9349], ["O", 0.7267, 0.7937, 0.7949], ["O", 0.6433, 0.0691, 0.7637]]}, "structure_after_r2scan": {"lattice_angstrom": [[9.228, 5.328, 0.0], [-9.228, 5.328, 0.0], [0.0, 0.0, 45.235]], "sites_fractional": [["Si", 0.9974, 0.5007, 0.6059], ["Si", 0.1663, 0.8322, 0.606], ["Si", 0.9965, 0.9997, 0.6059], ["Si", 0.1663, 0.3325, 0.606], ["Si", 0.3293, 0.6654, 0.6055], ["Si", 0.3317, 0.1654, 0.6064], ["Si", 0.4948, 0.4997, 0.6059], ["Si", 0.6668, 0.8338, 0.6057], ["Si", 0.4991, 0.0014, 0.6054], ["Si", 0.665, 0.3319, 0.6052], ["Si", 0.8295, 0.6625, 0.6053], ["Si", 0.8297, 0.164, 0.6058], ["C", 0.1642, 0.6657, 0.5917], ["C", 0.3318, 0.999, 0.592], ["C", 0.1646, 0.1654, 0.5924], ["C", 0.33, 0.4999, 0.5914], ["C", 0.4982, 0.8327, 0.5929], ["C", 0.4987, 0.3336, 0.5927], ["C", 0.6642, 0.6657, 0.5924], ["C", 0.8321, 0.9999, 0.5913], ["C", 0.6655, 0.1665, 0.5915], ["C", 0.831, 0.4976, 0.5913], ["C", 0.9982, 0.8326, 0.5931], ["C", 0.9982, 0.3326, 0.5933], ["Si", 0.1662, 0.6663, 0.5501], ["Si", 0.333, 0.9997, 0.5503], ["Si", 0.1662, 0.1663, 0.5505], ["Si", 0.3325, 0.4999, 0.55], ["Si", 0.4996, 0.8331, 0.5505], ["Si", 0.4998, 0.3334, 0.5505], ["Si", 0.6661, 0.6663, 0.5504], ["Si", 0.8333, 0.0001, 0.55], ["Si", 0.6666, 0.1667, 0.55], ["Si", 0.8328, 0.4993, 0.5499], ["Si", 0.9998, 0.8334, 0.5506], ["Si", 0.9997, 0.3332, 0.5507], ["C", 0.1667, 0.5, 0.5364], ["C", 0.3333, 0.8333, 0.5364], ["C", 0.1667, 1.0, 0.5364], ["C", 0.3333, 0.3333, 0.5364], ["C", 0.5, 0.6667, 0.5364], ["C", 0.5, 0.1667, 0.5364], ["C", 0.6667, 0.5, 0.5364], ["C", 0.8333, 0.8333, 0.5364], ["C", 0.6667, 1.0, 0.5364], ["C", 0.8333, 0.3333, 0.5364], ["C", 0.0, 0.6667, 0.5364], ["C", 0.0, 0.1667, 0.5364], ["Si", 0.1667, 0.5, 0.4945], ["Si", 0.3333, 0.8333, 0.4945], ["Si", 0.1667, 1.0, 0.4945], ["Si", 0.3333, 0.3333, 0.4945], ["Si", 0.5, 0.6667, 0.4945], ["Si", 0.5, 0.1667, 0.4945], ["Si", 0.6667, 0.5, 0.4945], ["Si", 0.8333, 0.8333, 0.4945], ["Si", 0.6667, 1.0, 0.4945], ["Si", 0.8333, 0.3333, 0.4945], ["Si", 0.0, 0.6667, 0.4945], ["Si", 0.0, 0.1667, 0.4945], ["C", 0.1667, 0.6667, 0.4806], ["C", 0.3333, 0.0, 0.4806], ["C", 0.1667, 0.1667, 0.4806], ["C", 0.3333, 0.5, 0.4806], ["C", 0.5, 0.8333, 0.4806], ["C", 0.5, 0.3333, 0.4806], ["C", 0.6667, 0.6667, 0.4806], ["C", 0.8333, 0.0, 0.4806], ["C", 0.6667, 0.1667, 0.4806], ["C", 0.8333, 0.5, 0.4806], ["C", 0.0, 0.8333, 0.4806], ["C", 0.0, 0.3333, 0.4806], ["Si", 0.1667, 0.6667, 0.4388], ["Si", 0.3333, 0.0, 0.4388], ["Si", 0.1667, 0.1667, 0.4388], ["Si", 0.3333, 0.5, 0.4388], ["Si", 0.5, 0.8333, 0.4388], ["Si", 0.5, 0.3333, 0.4388], ["Si", 0.6667, 0.6667, 0.4388], ["Si", 0.8333, 0.0, 0.4388], ["Si", 0.6667, 0.1667, 0.4388], ["Si", 0.8333, 0.5, 0.4388], ["Si", 0.0, 0.8333, 0.4388], ["Si", 0.0, 0.3333, 0.4388], ["C", 1.0, 0.5, 0.425], ["C", 0.1667, 0.8333, 0.425], ["C", 0.0, 0.0, 0.425], ["C", 0.1667, 0.3333, 0.425], ["C", 0.3333, 0.6667, 0.425], ["C", 0.3333, 0.1667, 0.425], ["C", 0.5, 0.5, 0.425], ["C", 0.6667, 0.8333, 0.425], ["C", 0.5, 1.0, 0.425], ["C", 0.6667, 0.3333, 0.425], ["C", 0.8333, 0.6667, 0.425], ["C", 0.8333, 0.1667, 0.425], ["Si", 1.0, 0.5, 0.3832], ["Si", 0.1667, 0.8333, 0.3832], ["Si", 0.0, 0.0, 0.3832], ["Si", 0.1667, 0.3333, 0.3832], ["Si", 0.3333, 0.6667, 0.3832], ["Si", 0.3333, 0.1667, 0.3832], ["Si", 0.5, 0.5, 0.3832], ["Si", 0.6667, 0.8333, 0.3832], ["Si", 0.5, 1.0, 0.3832], ["Si", 0.6667, 0.3333, 0.3832], ["Si", 0.8333, 0.6667, 0.3832], ["Si", 0.8333, 0.1667, 0.3832], ["C", 0.1667, 0.6667, 0.3692], ["C", 0.3333, 0.0, 0.3692], ["C", 0.1667, 0.1667, 0.3692], ["C", 0.3333, 0.5, 0.3692], ["C", 0.5, 0.8333, 0.3692], ["C", 0.5, 0.3333, 0.3692], ["C", 0.6667, 0.6667, 0.3692], ["C", 0.8333, 0.0, 0.3692], ["C", 0.6667, 0.1667, 0.3692], ["C", 0.8333, 0.5, 0.3692], ["C", 0.0, 0.8333, 0.3692], ["C", 0.0, 0.3333, 0.3692], ["H", 0.1667, 0.6667, 0.3456], ["H", 0.3333, 0.0, 0.3456], ["H", 0.1667, 0.1667, 0.3456], ["H", 0.3333, 0.5, 0.3456], ["H", 0.5, 0.8333, 0.3456], ["H", 0.5, 0.3333, 0.3456], ["H", 0.6667, 0.6667, 0.3456], ["H", 0.8333, 0.0, 0.3456], ["H", 0.6667, 0.1667, 0.3456], ["H", 0.8333, 0.5, 0.3456], ["H", 0.0, 0.8333, 0.3456], ["H", 0.0, 0.3333, 0.3456], ["Si", 0.0041, 0.4982, 0.9996], ["Si", 0.1656, 0.8327, 0.0007], ["Si", 0.0014, 0.0029, 0.9998], ["Si", 0.1681, 0.3316, 0.0005], ["Si", 0.337, 0.6714, 0.0002], ["Si", 0.3291, 0.1639, 0.9999], ["Si", 0.5, 0.5015, 0.9994], ["Si", 0.6676, 0.8309, 0.0005], ["Si", 0.4988, 0.0001, 0.0001], ["Si", 0.6722, 0.3375, 0.9993], ["Si", 0.8327, 0.666, 0.0002], ["Si", 0.8327, 0.1652, 0.0001], ["C", 0.1685, 0.6676, 0.0138], ["C", 0.3321, 0.9995, 0.014], ["C", 0.1669, 0.1663, 0.0148], ["C", 0.3341, 0.5023, 0.0133], ["C", 0.5029, 0.8356, 0.0139], ["C", 0.4997, 0.3329, 0.0123], ["C", 0.6667, 0.6645, 0.0145], ["C", 0.8335, 0.9993, 0.0136], ["C", 0.6665, 0.1672, 0.0132], ["C", 0.8379, 0.5024, 0.0137], ["C", 0.9995, 0.8338, 0.013], ["C", 0.0003, 0.3309, 0.0138], ["Si", 0.1669, 0.6667, 0.0556], ["Si", 0.333, 0.9999, 0.0557], ["Si", 0.1666, 0.1664, 0.0559], ["Si", 0.3336, 0.5006, 0.0554], ["Si", 0.5006, 0.8338, 0.0556], ["Si", 0.4998, 0.3333, 0.0549], ["Si", 0.6665, 0.6658, 0.0558], ["Si", 0.8334, 0.9999, 0.0554], ["Si", 0.6665, 0.1666, 0.0553], ["Si", 0.8342, 0.5005, 0.0554], ["Si", 0.9998, 0.8333, 0.0554], ["Si", 0.9998, 0.3326, 0.0555], ["C", 0.1667, 0.5, 0.0695], ["C", 0.3333, 0.8333, 0.0695], ["C", 0.1667, 1.0, 0.0695], ["C", 0.3333, 0.3333, 0.0695], ["C", 0.5, 0.6667, 0.0695], ["C", 0.5, 0.1667, 0.0695], ["C", 0.6667, 0.5, 0.0695], ["C", 0.8333, 0.8333, 0.0695], ["C", 0.6667, 1.0, 0.0695], ["C", 0.8333, 0.3333, 0.0695], ["C", 0.0, 0.6667, 0.0695], ["C", 0.0, 0.1667, 0.0695], ["Si", 0.1667, 0.5, 0.1113], ["Si", 0.3333, 0.8333, 0.1113], ["Si", 0.1667, 1.0, 0.1113], ["Si", 0.3333, 0.3333, 0.1113], ["Si", 0.5, 0.6667, 0.1113], ["Si", 0.5, 0.1667, 0.1113], ["Si", 0.6667, 0.5, 0.1113], ["Si", 0.8333, 0.8333, 0.1113], ["Si", 0.6667, 1.0, 0.1113], ["Si", 0.8333, 0.3333, 0.1113], ["Si", 0.0, 0.6667, 0.1113], ["Si", 0.0, 0.1667, 0.1113], ["C", 0.1667, 0.6667, 0.1253], ["C", 0.3333, 0.0, 0.1253], ["C", 0.1667, 0.1667, 0.1253], ["C", 0.3333, 0.5, 0.1253], ["C", 0.5, 0.8333, 0.1253], ["C", 0.5, 0.3333, 0.1253], ["C", 0.6667, 0.6667, 0.1253], ["C", 0.8333, 0.0, 0.1253], ["C", 0.6667, 0.1667, 0.1253], ["C", 0.8333, 0.5, 0.1253], ["C", 0.0, 0.8333, 0.1253], ["C", 0.0, 0.3333, 0.1253], ["Si", 0.1667, 0.6667, 0.167], ["Si", 0.3333, 0.0, 0.167], ["Si", 0.1667, 0.1667, 0.167], ["Si", 0.3333, 0.5, 0.167], ["Si", 0.5, 0.8333, 0.167], ["Si", 0.5, 0.3333, 0.167], ["Si", 0.6667, 0.6667, 0.167], ["Si", 0.8333, 0.0, 0.167], ["Si", 0.6667, 0.1667, 0.167], ["Si", 0.8333, 0.5, 0.167], ["Si", 0.0, 0.8333, 0.167], ["Si", 0.0, 0.3333, 0.167], ["C", 1.0, 0.5, 0.1808], ["C", 0.1667, 0.8333, 0.1808], ["C", 0.0, 0.0, 0.1808], ["C", 0.1667, 0.3333, 0.1808], ["C", 0.3333, 0.6667, 0.1808], ["C", 0.3333, 0.1667, 0.1808], ["C", 0.5, 0.5, 0.1808], ["C", 0.6667, 0.8333, 0.1808], ["C", 0.5, 1.0, 0.1808], ["C", 0.6667, 0.3333, 0.1808], ["C", 0.8333, 0.6667, 0.1808], ["C", 0.8333, 0.1667, 0.1808], ["Si", 1.0, 0.5, 0.2226], ["Si", 0.1667, 0.8333, 0.2226], ["Si", 0.0, 0.0, 0.2226], ["Si", 0.1667, 0.3333, 0.2226], ["Si", 0.3333, 0.6667, 0.2226], ["Si", 0.3333, 0.1667, 0.2226], ["Si", 0.5, 0.5, 0.2226], ["Si", 0.6667, 0.8333, 0.2226], ["Si", 0.5, 1.0, 0.2226], ["Si", 0.6667, 0.3333, 0.2226], ["Si", 0.8333, 0.6667, 0.2226], ["Si", 0.8333, 0.1667, 0.2226], ["C", 0.1667, 0.6667, 0.2366], ["C", 0.3333, 0.0, 0.2366], ["C", 0.1667, 0.1667, 0.2366], ["C", 0.3333, 0.5, 0.2366], ["C", 0.5, 0.8333, 0.2366], ["C", 0.5, 0.3333, 0.2366], ["C", 0.6667, 0.6667, 0.2366], ["C", 0.8333, 0.0, 0.2366], ["C", 0.6667, 0.1667, 0.2366], ["C", 0.8333, 0.5, 0.2366], ["C", 0.0, 0.8333, 0.2366], ["C", 0.0, 0.3333, 0.2366], ["H", 0.1667, 0.6667, 0.2602], ["H", 0.3333, 0.0, 0.2602], ["H", 0.1667, 0.1667, 0.2602], ["H", 0.3333, 0.5, 0.2602], ["H", 0.5, 0.8333, 0.2602], ["H", 0.5, 0.3333, 0.2602], ["H", 0.6667, 0.6667, 0.2602], ["H", 0.8333, 0.0, 0.2602], ["H", 0.6667, 0.1667, 0.2602], ["H", 0.8333, 0.5, 0.2602], ["H", 0.0, 0.8333, 0.2602], ["H", 0.0, 0.3333, 0.2602], ["O", 0.0309, 0.2173, 0.9174], ["O", 0.7968, 0.8301, 0.9127], ["O", 0.5079, 0.8369, 0.8619], ["La", 0.7585, 0.4983, 0.774], ["Ta", 0.6192, 0.1543, 0.672], ["Ta", 0.8245, 0.9952, 0.6685], ["O", 0.866, 0.0117, 0.7529], ["O", 0.791, 0.3291, 0.6903], ["La", 0.271, 0.4934, 0.927], ["La", 0.5848, 0.4504, 0.8598], ["Ta", 0.3314, 0.3665, 0.7456], ["O", 0.5329, 0.4954, 0.7407], ["O", 0.1381, 0.0193, 0.9052], ["O", 0.3079, 0.2627, 0.8427], ["O", 0.8125, 0.7044, 0.7439], ["O", 0.7332, 0.7805, 0.8557], ["O", 0.8225, 0.6642, 0.9631], ["O", 0.3148, 0.6569, 0.6424], ["O", 0.818, 0.0726, 0.8762], ["Ta", 0.9577, 0.894, 0.7515], ["Ta", 0.3862, 0.7113, 0.8323], ["O", 0.5986, 0.2615, 0.7637], ["O", 0.299, 0.8405, 0.6983], ["La", 0.1955, 0.1069, 0.6816], ["La", 0.286, 0.0437, 0.8641], ["Ta", 0.8333, 0.5107, 0.6694], ["O", 0.8154, 0.1485, 0.6422], ["O", 0.3449, 0.6892, 0.9635], ["O", 0.9232, 0.5279, 0.8717], ["O", 0.688, 0.3509, 0.9638], ["O", 0.5233, 0.6756, 0.9092], ["O", 0.5102, 0.2375, 0.877], ["Ta", 0.8821, 0.8348, 0.8277], ["Ta", 0.6689, 0.6676, 0.9378], ["Ta", 0.8296, 0.1526, 0.9222], ["O", 0.1796, 0.3402, 0.6425], ["O", 0.1018, 0.929, 0.725], ["O", 0.6982, 0.5344, 0.693], ["Ta", 0.6446, 0.6599, 0.7118], ["La", 0.9167, 0.5495, 0.9269], ["O", 0.4765, 0.9907, 0.964], ["O", 0.6685, 0.8111, 0.9648], ["O", 0.1669, 0.8292, 0.9633], ["O", 0.1908, 0.5346, 0.689], ["O", 0.6486, 0.3438, 0.8185], ["O", 0.6767, 0.5216, 0.9123], ["O", 0.0223, 0.88, 0.7882], ["O", 0.1724, 0.8242, 0.6422], ["O", 0.1744, 0.4133, 0.748], ["Ta", 0.0095, 0.6367, 0.8399], ["O", 0.0172, 0.4958, 0.964], ["O", 0.9791, 0.0327, 0.8385], ["O", 0.3545, 0.3849, 0.7877], ["O", 0.7935, 0.8431, 0.6962], ["O", 0.7944, 0.296, 0.9128], ["O", 0.3661, 0.9749, 0.9095], ["Ta", 0.6626, 0.8579, 0.8888], ["O", 0.2207, 0.7229, 0.8432], ["O", 0.6842, 0.8498, 0.6416], ["O", 0.4793, 0.1354, 0.6975], ["O", 0.7614, 0.1494, 0.818], ["O", 0.0838, 0.3493, 0.8545], ["O", 0.5065, 0.5172, 0.9626], ["O", 0.5833, 0.7691, 0.7412], ["Ta", 0.9268, 0.1791, 0.8404], ["O", 0.412, 0.0398, 0.8063], ["O", 0.9848, 0.1331, 0.6928], ["O", 0.3304, 0.1617, 0.6419], ["Ta", 0.314, 0.8373, 0.939], ["O", 0.0564, 0.2441, 0.8041], ["O", 0.6439, 0.9781, 0.9177], ["O", 0.1799, 0.3257, 0.9648], ["O", 0.9854, 0.0039, 0.6429], ["O", 0.9969, 0.5398, 0.8032], ["Ta", 0.6009, 0.17, 0.7992], ["O", 0.2172, 0.7289, 0.758], ["O", 0.9349, 0.4434, 0.7513], ["O", 0.2467, 0.551, 0.8031], ["O", 0.3115, 0.1512, 0.9633], ["O", 0.8281, 0.1582, 0.9636], ["O", 0.0142, 0.0168, 0.9638], ["O", 0.6955, 0.0463, 0.6923], ["Ta", 0.3223, 0.489, 0.6688], ["O", 0.823, 0.64, 0.6411], ["O", 0.9989, 0.6421, 0.6908], ["O", 0.4927, 0.6409, 0.6897], ["La", 0.3525, 0.9865, 0.7423], ["O", 0.8263, 0.6278, 0.8235], ["O", 0.4999, 0.8144, 0.7996], ["Ta", 0.1227, 0.5438, 0.7701], ["La", 0.8925, 0.2331, 0.7264], ["O", 0.9918, 0.513, 0.6423], ["O", 0.4723, 0.5008, 0.6415], ["Ta", 0.2411, 0.3667, 0.8221], ["O", 0.0456, 0.8293, 0.8482], ["O", 0.3988, 0.5483, 0.8452], ["O", 0.676, 0.3293, 0.6424], ["O", 0.3056, 0.3564, 0.6992], ["O", 0.325, 0.307, 0.9164], ["O", 0.2762, 0.1762, 0.7436], ["O", 0.5104, 0.0195, 0.6417], ["La", 0.5178, 0.2331, 0.9286], ["Ta", 0.6586, 0.8931, 0.7715], ["O", 0.1987, 0.6725, 0.9152], ["Ta", 0.1846, 0.7002, 0.6729], ["Ta", 0.1563, 0.1452, 0.9343], ["O", 0.7578, 0.8235, 0.7959], ["O", 0.6328, 0.0521, 0.7635]]}, "definitions": "The barrier for holes is the channel's valence edge less the insulator's, and that for electrons is the insulator's conduction edge less the channel's. By our own rule, the glass's valence edge passes over one filled level for every 20 anions, which in oxides usually puts it 0.2 to 0.7 eV under the highest, and with nitrogen can put it further. Its conduction edge passes over up to as many empty levels that are spread over fewer than ten atoms.", "notes_on_the_results": {"known_limit": "Against 12 measured cases on GaN and SiC, ten of this method's conduction edges were within about 0.8 eV, as often high as low. MgO's was about 3 eV too low, and that of an oxide of Al and Ti 1.5 eV too high. So a change in the barrier for electrons between insulators was no better than predicting none. "}, "run_times": ["r²SCAN and HSE06 on the channel's crystal (8 atoms): 8 s on 16 vCPUs (Intel Xeon).", "melt, quench and vibrations of the glass with PET-MAD, 6 runs (96 atoms): 793 to 2,011 s each on 4 vCPUs (AMD EPYC, Intel Xeon).", "r²SCAN relaxation of the glass in the DFT code, 6 runs (96 atoms): 142 to 574 s each on 16 vCPUs (AMD EPYC, Intel Xeon).", "levels of the glass in the DFT code, once with HSE06 and twice with dielectric-dependent PBE0, 6 runs (96 atoms): 222 to 411 s each on 16 vCPUs (AMD EPYC, Intel Xeon).", "melt and quench of the insulator on the channel with PET-MAD, 10 runs (276 atoms): 872 to 1,686 s each on 16 vCPUs (AMD EPYC, Intel Xeon).", "r²SCAN relaxation of the stack in the DFT code, 10 runs (372 atoms): 216 to 773 s each on 16 vCPUs (AMD EPYC, Intel Xeon)."]}